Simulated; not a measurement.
{"formula": "RhAl", "space_group": "Pm-3m", "property": "relaxed structure and ground state", "method": {"name": "r²SCAN+D4", "program": "dft", "in_general": "The crystal is relaxed with density functional theory in a plane-wave PAW code, using r²SCAN+D4, with spin. That is r²SCAN, a meta-GGA functional, with the D4 correction for dispersion forces. DFT starts from a learned potential's guess (PET-MAD or PET-OMat) where that lies near the starting structure, and from the starting structure too where the guess goes far. A few collinear magnetic orders are tried wherever a moment survives, and the relaxation keeps the starting symmetry unless such an order lowers it. All this is at 0 K, for perfectly ordered crystals, without zero-point energy, spin–orbit coupling or a Hubbard U. D4 adds an attraction between pairs of atoms, whose strength goes by their elements, their numbers of neighbours and their estimated charges, and a term for triples. For many elements the pairs' strength can change abruptly with the number of neighbours, which put steps of up to 40 meV per atom in the energies of their measured crystals as we scaled the cells. Such steps turned up with Be, Na, Mg, K, Ca, Cr, Mn, Fe, Co, Ni, Rb, Sr, Tc, Ru, Pd, In, Sn, Cs, Ba, Eu, Re, Os, Tl and Pb, though seldom with some of them. Smaller ones, of up to about 7 meV per atom, also turned up with some of the other elements, most often Mo and W."}, "values": {"volume_Å3_per_atom": 13.07, "density_g_per_cm3": 8.25, "formation_energy_eV_per_atom": -1.177, "band_gap_eV": 0.0, "magnetic_order": "none"}, "structure": {"cell": {"a": 2.968}, "sites": [["Rh", "1a", 0, 0, 0], ["Al", "1b", 0.5, 0.5, 0.5]], "relaxed_in": "r²SCAN+D4", "starting_structure": "a calculated one from the Materials Project", "before_relaxation": {"space_group": "Pm-3m", "cell": {"a": 2.977}, "sites": [["Rh", "1a", 0, 0, 0], ["Al", "1b", 0.5, 0.5, 0.5]]}}, "notes_on_the_results": {"notes": ["Relaxed RhAl: space group Pm-3m, 2 atoms in the primitive cell, 13.07 Å³ per atom, 8.25 g/cm³", "Neighbours: Rh has 8 Al at 2.57 Å and 6 Rh at 2.97 Å. Al has 8 Rh at 2.57 Å and 6 Al at 2.97 Å.", "Formation energy: −1.177 eV per atom, from fcc Rh (space group Fm-3m) and fcc Al (space group Fm-3m).", "Magnetism: no moments. No lower state came from starting with parallel spins.", "Band gap (r²SCAN+D4): none, so it is a metal. The density of states at the Fermi level, averaged over about 0.1 eV, is 0.21 per eV per atom."]}, "run_times": {"this_calculation": ["r²SCAN+D4 single point, 4 runs (2 atoms): from 4 s (500 k-points, spin-polarised) to 6 s (2,048 k-points, spin-polarised, light settings) on 4 vCPUs (AMD EPYC), summing to 20 s.", "r²SCAN+D4 relaxation, 2 runs (2 atoms): 7 s (3,456 k-points, 5 steps) and 11 s (8,788 k-points, 4 steps) on 4 vCPUs (AMD EPYC).", "r²SCAN+D4 single point with band energies (2 atoms, 13×13×13 k-mesh, bands at 288 k-points): 6 s on 4 vCPUs (AMD EPYC).", "Together these used 2.9 vCPU-minutes."]}}